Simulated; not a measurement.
{"fragment": "Si", "formula": "Si", "face": "Ni(111)", "about": "Part of a network of reactions for the thermal atomic layer deposition of Ni on itself. The slab was cut from the crystal at rev-vdW-DF2's lattice (a = 3.497 Å), and is 6.1 Å thick, with its lowest 50% of atoms held. It's a magnet in rev-vdW-DF2, with up to 0.7 μB on an atom, and the learned potentials that proposed its structures take no spin. In rev-vdW-DF2's tests of this slab with Cl, CO and an adatom, a finer k-mesh than the energies' moved an energy of adsorption by up to 0.01 eV (0.8%), a wider cell (where the site was the same) by 0.007 eV (0.4%), and more held layers by 0.01 eV (0.6%), where the percentages are of those energies' mean size. r²SCAN+rVV10 makes the clean slab a stronger magnet than rev-vdW-DF2 does (0.81 μB an atom against 0.65), and can stand apart on it: counted from CH₄ and H₂, it puts a C atom 0.48 eV higher, against at most 0.13 on the pure metals without spin.", "method": "Plane-wave PAW DFT. rev-vdW-DF2 made the structures and vibrations, from starts that learned potentials proposed, and r²SCAN+rVV10, optB88-vdW and RPBE are single points on those structures. optB88-vdW is close kin to rev-vdW-DF2, so their agreement shows little, and RPBE has no dispersion, so it binds large fragments too weakly. A star marks what is adsorbed. Each fragment is alone in its cell on a clean face, where a film that grows is crowded and rough. Energies are electronic, with no zero-point energy unless they say so. The slab is Ni64, with its lowest 32 atoms held, in a cell of 0.85 nm² by 20 Å, with a dipole correction. Its k-mesh is 2×2 shifted for structures and 3×3 shifted for energies, which are extrapolated from a Gaussian smearing of 0.2 eV. Each energy had a search for lower electronic states. rev-vdW-DF2's also tested for a magnet, and the other methods have spin only where it found one. Free molecules and solids were relaxed in rev-vdW-DF2 too, in cells and meshes of their own, and each method has one cutoff for them and the slab. Atoms count as bonded within 1.22 times the sum of their covalent radii plus 0.1 Å, and hollows of different stacking aren't told apart. Wavenumbers are with the slab held still, so by the reduced mass the stretch of a bond to one of its atoms is too low, by up to about half where that atom is much the lighter.", "search": "The learned potential PET-MAD relaxed 32 starts, which were made by docking it at random sites. Another learned potential relaxed 48 more starts. DFT relaxed 2 of the proposed structures.", "known_errors": ["Against 9 binding energies of H, O and small molecules on Ru, Rh and Ir, derived from measurements, the mean absolute error was 0.33 eV (29% of the mean size) in rev-vdW-DF2, 0.49 (43%) in r²SCAN+rVV10, 0.33 (29%) in optB88-vdW and 0.29 (25%) in RPBE. In rev-vdW-DF2, all of them were too strong. RPBE's error is mostly that of NH₃ and two alkanes, which it binds too weakly or not at all. In rev-vdW-DF2, 7 differences between them of over 0.2 eV (0.61 on average) were 25% off, and 100% had the right sign. So rev-vdW-DF2 missed our pass mark (0.2 eV and 25%, with differences under 50% off and 85% right in sign). Trends between faces are barely tested. No measured case had a halogen, a precursor or a large ligand, or was on Mo or a compound.", "No measured case had B, Si, P, a bare cluster or a C–C scission, and the error in an energy of formation grows with each atom.", "A random 75 early fragments were searched again, about three times as hard and from another seed. In rev-vdW-DF2 that found a state over 0.1 eV lower (3% of a mean formation energy) in 6 of them, by at most 0.8 eV. The larger ones among them had had about 50 to 65 starts on PET-MAD, where later ones have 112."], "formation_energy_eV": {"reaction": "SiH4(g) → Si* + 2 H2(g)", "rev-vdW-DF2": -0.85, "r²SCAN+rVV10": -0.66, "optB88-vdW": -0.77, "RPBE": -0.43, "range": "0.42 eV, 62% of their mean size (0.19 eV without RPBE)", "signs": "agree"}, "in_rev-vdW-DF2": {"bonded": "Si to 3 Ni", "bonds_to_the_slab_Å": {"Si1–Ni(s)": [2.21, 2.22, 2.22]}, "bader_charge_e": 0.53, "work_function_eV": {"clean": 5.33, "with_it": 5.2}, "d_band_centre_of_the_bonded_atoms_when_clean_eV": -1.46, "moment_of_the_cell_μB": {"clean": 41.45, "with_it": 40.04}, "largest_move_of_a_slab_atom_Å": 0.05, "wavenumbers_cm-1": "171 172 333", "structure_Å": "Si1 0.00 0.00 1.71; Ni(s) 1.26 0.73 0.04; Ni(s) -0.01 -1.46 0.04; Ni(s) -1.27 0.73 0.04"}, "run_times": ["a search for a fragment's poses with the learned potential PET-MAD (65 atoms): 40 s on 16 vCPUs (AMD EPYC).", "relaxations with a learned potential, and not DFT (65 atoms): 3 s on one shared H100.", "rev-vdW-DF2 relaxation of a slab, 3 runs (64 to 65 atoms): 78 to 119 s each on 16 vCPUs (AMD EPYC).", "rev-vdW-DF2 single point on a slab, with a search for lower electronic states, 3 runs (64 to 65 atoms): 79 to 236 s each on 16 vCPUs (AMD EPYC, Intel Xeon).", "r²SCAN+rVV10 single point on a slab, with a search for lower electronic states, 2 runs (64 to 65 atoms): 303 to 926 s each on 16 vCPUs (AMD EPYC, Intel Xeon).", "optB88-vdW single point on a slab, with a search for lower electronic states, 2 runs (64 to 65 atoms): 140 to 242 s each on 16 vCPUs (AMD EPYC, Intel Xeon).", "RPBE single point on a slab, with a search for lower electronic states, 2 runs (64 to 65 atoms): 105 to 141 s each on 16 vCPUs (AMD EPYC, Intel Xeon).", "rev-vdW-DF2 force constants of an adsorbate by finite differences in the DFT code (65 atoms): 125 s on 16 vCPUs (AMD EPYC)."]}